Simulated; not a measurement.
{"formula": "Sb3SeBr4Cl3", "space_group": "P3m1", "property": "Bader charges", "method": {"name": "r²SCAN+rVV10, with Bader's analysis of the density", "program": "our DFT code", "known_error": "In our tests on over 100 crystals, our DFT code's and VASP's mean charges of an element differed by 0.01 e in the median, and by about 0.3 e at most, in perchlorates, where our DFT code's match a calculation with all the electrons."}, "notes": ["A Bader charge is not an oxidation state: in a salt it's usually smaller, and in an alloy it also counts how the atoms share the space.", "Our own script averages the atoms' charges, and gives any maximum of the density on a bond between two like atoms of a non-metal or metalloid to those atoms.", "The values leave out spin–orbit coupling.", "The remaining notes are on the crystal's structure and ground state.", "The gap of a halide in r²SCAN+rVV10 is typically 25 to 35% too narrow, by our tests.", "With spin–orbit coupling a gap in r²SCAN+rVV10 is usually too narrow, so it needn't be nearer the real one than the gap without."], "structure": {"cell": {"a": 7.948, "c": 6.275}, "sites": [["Sb", "3d", 0.1617, 0.8383, 0], ["Se", "1a", 0, 0, 0.2565], ["Br", "1b", "1/3", "2/3", 0.7028], ["Br", "3d", 0.5049, 0.4951, 0.2492], ["Cl", "3d", 0.8428, 0.1572, 0.7562]], "relaxed_in": "r²SCAN+rVV10", "starting_structure": "a calculated one from the Open Quantum Materials Database"}, "values": {"mean_charges_e": {"Sb": 1.41, "Se": -0.59, "Br": -0.48, "Cl": -0.57}, "mean_basin_volumes_Å3": {"Sb": 20.4, "Se": 33.8, "Br": 36.7, "Cl": 32.7}}, "ground_state": {"method": "r²SCAN+rVV10", "program": "our DFT code", "energy_above_hull_meV_per_atom": 58, "magnetic_order": "none"}, "run_times": {"this_property": ["Our DFT code, r²SCAN+rVV10 single point with Bader charges (11 atoms, 150 k-points): 44 s on 4 vCPUs (Intel Xeon)."]}}